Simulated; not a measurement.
{"material": "amorphous In₄₂Sn₄₀W₁₈ oxide", "nominal_atomic_percent": {"In": 14.14, "O": 66.33, "Sn": 13.47, "W": 6.06}, "how_its_cells_were_made": "The learned potential PET-MAD-S 1.6 cooled 6 melts of about 99 atoms (starting temperature 3300 to 4200 K) at 73 to 93 K/ps, with its pressure corrected to DFT's, to 45% of their starting temperature, and then to 300 K in a few ps. VASP, in r²SCAN+rVV10 without spin, then relaxed each glass's atoms and volume at 0 K. Springs kept the hot anions from pairing. So fast a quench leaves more disorder than a real glass has, and the composition may really crystallise or unmix.", "cell": "Number 1 of 6. One cell's values scatter about the glass's.", "atoms_in_the_cell": {"In": 14, "O": 65, "Sn": 13, "W": 6}, "structure": {"method": "A learned potential's quench, last relaxed in r²SCAN+rVV10 by our DFT code.", "cubic_cell_side_angstrom": 10.99, "positions_angstrom": {"In": [[4.13, 8.17, 10.55], [8.6, 4.4, 3.06], [7.36, 5.78, 10.85], [7.32, 7.89, 2.33], [1.14, 1.05, 6.88], [4.23, 3.58, 0.83], [1.64, 6.84, 8.14], [5.22, 8.54, 4.74], [2.97, 1.44, 3.67], [0.89, 10.01, 9.58], [10.57, 1.74, 0.94], [4.96, 1.04, 5.9], [3.73, 0.86, 9.94], [9.21, 0.78, 9.11]], "O": [[5.21, 1.54, 0.66], [7.24, 0.53, 10.21], [5.6, 6.22, 9.92], [6.37, 3.65, 10.87], [0.89, 9.26, 0.57], [3.05, 9.69, 9.47], [2.91, 5.4, 1.23], [3.25, 7.84, 4.41], [8.82, 2.36, 10.83], [1.05, 0.68, 2.02], [6.69, 7.09, 4.42], [0.13, 8.07, 8.83], [0.85, 5.02, 8.9], [3.38, 3.0, 10.05], [10.84, 10.51, 7.67], [8.85, 3.06, 4.62], [8.37, 8.2, 6.33], [1.19, 6.04, 3.16], [9.4, 5.99, 4.25], [2.75, 2.99, 2.34], [1.9, 5.91, 6.26], [7.44, 5.78, 2.03], [1.91, 2.96, 7.36], [7.63, 2.79, 2.09], [6.98, 4.75, 4.75], [5.32, 10.0, 6.1], [10.51, 2.66, 8.79], [6.26, 9.54, 3.18], [4.3, 4.78, 7.44], [0.88, 4.0, 4.87], [9.65, 0.93, 2.92], [3.22, 10.96, 0.85], [7.64, 7.93, 0.27], [5.38, 4.07, 2.51], [6.46, 2.42, 5.88], [2.7, 10.78, 6.07], [4.11, 5.23, 4.62], [0.78, 3.36, 0.27], [5.56, 8.73, 8.9], [3.65, 2.56, 5.32], [8.35, 3.65, 7.39], [10.13, 1.71, 6.18], [3.36, 10.26, 3.17], [8.65, 9.55, 8.93], [10.54, 3.46, 2.53], [7.89, 0.36, 4.89], [9.12, 5.35, 10.05], [3.49, 6.84, 9.05], [0.2, 8.01, 5.74], [6.89, 5.95, 7.52], [2.5, 8.52, 7.1], [7.24, 0.38, 1.77], [8.87, 9.18, 3.1], [4.58, 0.58, 8.05], [1.17, 1.13, 4.64], [5.06, 1.12, 3.58], [5.5, 9.55, 0.48], [10.42, 0.19, 10.61], [5.03, 6.82, 2.61], [7.99, 0.92, 7.5], [4.83, 7.41, 6.73], [1.11, 9.2, 3.36], [9.88, 5.77, 6.83], [1.72, 1.02, 9.12], [3.06, 8.33, 1.34]], "Sn": [[8.05, 6.31, 5.85], [4.09, 9.63, 7.68], [2.97, 6.9, 2.65], [2.81, 4.15, 6.05], [5.04, 10.82, 2.01], [1.88, 9.09, 5.25], [9.88, 4.54, 8.49], [1.48, 3.1, 9.34], [7.04, 9.48, 10.09], [9.84, 8.75, 7.46], [1.34, 4.32, 1.95], [0.22, 5.99, 5.12], [10.7, 2.37, 4.36]], "W": [[8.17, 2.23, 6.32], [7.14, 2.11, 0.52], [1.82, 10.04, 1.86], [5.14, 6.25, 8.04], [5.61, 5.36, 3.68], [8.23, 10.84, 3.25]]}}, "density": {"method": "The volume that VASP's r²SCAN+rVV10 gave after the learned potential's quench.", "known_error": "It was 4% from the measured density (root mean square) in 45 oxide glasses and dense films.", "g_per_cm3": 6.62}, "thermal_conductivity": {"method": "Calculated by the harmonic theory of Allen and Feldman, in r²SCAN+rVV10 without spin, by our plane-wave PAW DFT code. That relaxed the cell's atoms again at its volume, to 0.003 eV/Å, and found its force constants by perturbation theory, at 500 eV and Γ. They were interpolated to 4×4×4 wavevectors, with the long-ranged forces of the Born charges. A mode's diffusivity sums its couplings to the others by the heat flux, and we gave that sum's delta function a Gaussian's standard deviation of 1.1 meV, which is four spacings of the lower half of the modes. The modes have Bose–Einstein statistics, and the structure is frozen at every temperature. Anharmonicity, the long free paths of sound waves, any electrons' heat and a film's interfaces are left out.", "known_error": "It usually reads low, and it failed its check on films. For about 55 bulk oxide glasses at room temperature, it gave a median 0.8 of the measured value, and 0.65 to 1.1 for eight in ten. About a quarter of those were measured as diffusivities, which we multiplied by our own heat capacities. For 19 oxide and nitride films the median was 0.8 too, but that range was 0.5 to 1.6, and it predicted the changes between one laboratory's films no better than assuming none. In–Zn and In–Ga–Zn oxides read 0.45 to 0.75, and no oxide of Hf or Zr could be checked. Other temperatures are nearly unchecked, and the cold values can be much lower still, as Si₃N₄'s was at 100 K.", "at_300_k_w_per_m_k": 0.654, "along_x_y_and_z_at_300_k_w_per_m_k": [0.673, 0.604, 0.686], "by_temperature_w_per_m_k": {"100 K": 0.367, "150 K": 0.479, "200 K": 0.558, "250 K": 0.614, "300 K": 0.654, "400 K": 0.705, "500 K": 0.733, "600 K": 0.75}}, "dielectric_response": {"method": "Perturbation theory in r²SCAN+rVV10 by our DFT code, on a shifted 2×2×2 mesh, with the ions' part from the harmonic modes at Γ. One soft mode can dominate that part in a cell.", "known_error": "These weren't themselves checked against measurements. In 356 oxide cells both constants were a median 2% above those of a method in VASP, whose static constant erred by about 25% against measured oxides. That one was 1.6 to 1.8 times too high for five of nine films with much La or Zr, and only 0.4 to 0.6 of the four highest measured constants, those of Nb₂O₅, SrTa₂O₆, LaLuO₃ and a bismuth borate.", "electronic_dielectric_constant": 4.19, "static_dielectric_constant": 14.4, "mean_born_charges_e": {"In": 3.45, "O": -2.07, "Sn": 4.09, "W": 5.55}}, "run_times": ["r²SCAN+rVV10 relaxation, perturbation theory with a field and Allen–Feldman sums in our DFT code (98 atoms): 577 s on 16 vCPUs (AMD EPYC)."]}